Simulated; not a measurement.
{"formula": "C14H18", "space_group": "P2_1/c", "property": "spin–orbit splittings at the band edges", "method": {"name": "r²SCAN with spin–orbit coupling", "program": "dft", "known_error": "In our tests on 11 semiconductors with no atom heavier than tellurium, r²SCAN's split-off energies were typically 5% under the measured ones (in Carrier and Wei, arXiv:cond-mat/0403409), while its gaps are usually too narrow, and its spin splittings have had only one test against measurement (Sakano et al., arXiv:1205.3005)."}, "notes": ["The bands, and so the gap, were made self-consistent with spin–orbit coupling, with no atom moved.", "The crystal has an inversion, which with time reversal keeps every level twofold, so no band's spins are split.", "Coordinates of k are in the reciprocal axes of the conventional cell.", "The remaining notes are on the crystal's structure and ground state.", "In a crystal of molecules, the gap in r²SCAN+rVV10 was typically 35 to 45% narrower than by G₀W₀ in our tests."], "structure": {"cell": {"a": 9.001, "b": 5.25, "c": 11.755, "beta": 112.45}, "sites": [["C", "4e", 0.0536, 0.1067, 0.4935], ["C", "4e", 0.1366, 0.2463, 0.7233], ["C", "4e", 0.1458, 0.235, 0.6116], ["C", "4e", 0.2713, 0.0597, 0.274], ["C", "4e", 0.2829, 0.0828, 0.1466], ["C", "4e", 0.3147, 0.6177, 0.5678], ["C", "4e", 0.4316, 0.0978, 0.1179], ["H", "4e", 0.0207, 0.7494, 0.0719], ["H", "4e", 0.0602, 0.1534, 0.7632], ["H", "4e", 0.1359, 0.0332, 0.4527], ["H", "4e", 0.2347, 0.6294, 0.7931], ["H", "4e", 0.2395, 0.6146, 0.4704], ["H", "4e", 0.3495, 0.6942, 0.107], ["H", "4e", 0.3781, 0.1203, 0.3522], ["H", "4e", 0.4373, 0.2579, 0.5537], ["H", "4e", 0.4543, 0.5543, 0.3086]], "relaxed_in": "r²SCAN+rVV10", "starting_structure": "a measured one from the Crystallography Open Database"}, "values": {"r²SCAN_gap_without_the_coupling_eV": 4.5, "r²SCAN_gap_with_the_coupling_eV": 4.5, "valence_top_at": "near k = (0.5, 0.33, 0)", "conduction_bottom_at": "Γ", "valence_spin_splitting_meV": 0, "valence_spin_splitting_coefficient_α_eV_Å": 0, "conduction_spin_splitting_meV": 0, "conduction_spin_splitting_coefficient_α_eV_Å": 0}, "ground_state": {"method": "r²SCAN+rVV10", "program": "dft", "energy_above_hull_meV_per_atom": 247, "magnetic_order": "none"}, "notes_on_the_results": {"notes": ["Without the coupling, neither edge is a threefold level that lies clear of the other bands, so no split-off energy is given.", "The remaining notes are on the crystal's structure and ground state.", "Its volume ends 7% smaller than in the measured structure from which it began. The calculation leaves out thermal and zero-point expansion."]}, "run_times": {"this_property": ["r²SCAN single point, 2 runs (64 atoms): 6 s (24 k-points) and 11 s (96 k-points) on 16 vCPUs (AMD EPYC).", "r²SCAN single point with band energies, 3 runs (64 atoms, 24 k-points): from 8 s (bands at 20 k-points) to 15 s (bands at 56 k-points) on 16 vCPUs (AMD EPYC), summing to 31 s.", "r²SCAN+SOC single point with band energies (64 atoms, 24 k-points, with a search for the band edges over many further k-points): 26 s on 16 vCPUs (AMD EPYC).", "Together these used 20 vCPU-minutes."]}}